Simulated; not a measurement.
{"formula": "La2Rh4SnSb3", "space_group": "P-4m2", "property": "magnetic moments under pressure", "method": {"name": "r²SCAN, from cells of slightly less and more volume with the shape and atoms relaxed, at 0 K", "program": "dft", "known_error": "In our tests of r²SCAN on three strongly magnetic metals, the net moment's fall with pressure was within 12% of the measured one in two of them, but three times too small in YFe₂, and in 29 crystals whose d ln m/d ln V was 1 or more, another meta-GGA found no magnetic order in half, and typically differed by a factor of two in the rest."}, "notes": ["The values leave out spin–orbit coupling.", "The remaining notes are on the crystal's structure and ground state.", "The magnetic orders were compared without spin–orbit coupling, which is strong on Rh, and can change which is lowest."], "caution": "The crystal's structure or ground state is in some doubt; see the notes after the results.", "structure": {"cell": {"a": 4.525, "c": 10.608}, "sites": [["La", "2g", 0, 0.5, 0.2482], ["Rh", "1a", 0, 0, 0], ["Rh", "1b", 0.5, 0.5, 0], ["Rh", "2g", 0, 0.5, 0.6261], ["Sn", "1c", 0.5, 0.5, 0.5], ["Sb", "1d", 0, 0, 0.5], ["Sb", "2g", 0, 0.5, 0.8694]], "relaxed_in": "r²SCAN", "starting_structure": "a calculated one from the Alexandria database"}, "values": {"log_moment_slope_with_log_volume": 2.26, "hydrostatic_bulk_modulus_GPa": 123}, "ground_state": {"method": "r²SCAN", "program": "dft", "energy_above_hull_meV_per_atom": 0, "magnetic_order": "ferromagnetic", "kind_of_order_is_decided_in_this_method": false}, "notes_on_the_results": {"notes": ["With 2% less and more volume (steps of 0.02 in ln V), and the shape and atoms relaxed, in the same magnetic order, the pressure changes by +2.57 and −2.33 GPa, which is a bulk modulus of 123 GPa. Each 1% of volume changes a by 0.38% and c by 0.23%.", "The integral of the spin density's size, which is 0.10 μB per atom, changes by −4.27% when squeezed and by +4.76% when stretched, so d ln m/d ln V is 2.26. The net moment changes by −0.034 and +0.039 μB per formula unit.", "The remaining notes are on the crystal's structure and ground state.", "The magnetic order is undecided, since the lowest states are too close to rank with confidence. DFT often gives a metal weak moments that the real one lacks, so this one's may not be real."]}, "run_times": {"this_property": ["r²SCAN relaxation in a fixed cell, 5 runs (10 atoms, 384 k-points, spin-polarised): from 40 s (3 steps) to 56 s (4 steps) on 16 vCPUs (AMD EPYC), summing to 3.9 min."]}}